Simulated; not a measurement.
{"formula": "SrCa2Te3", "space_group": "P-3m1", "property": "spin–orbit splittings at the band edges", "method": {"name": "r²SCAN with spin–orbit coupling", "program": "dft", "known_error": "In our tests on 11 semiconductors with no atom heavier than tellurium, r²SCAN's split-off energies were typically 5% under the measured ones (in Carrier and Wei, arXiv:cond-mat/0403409), while its gaps are usually too narrow, and its spin splittings have had only one test against measurement (Sakano et al., arXiv:1205.3005)."}, "notes": ["The bands, and so the gap, were made self-consistent with spin–orbit coupling, with no atom moved.", "The crystal has an inversion, which with time reversal keeps every level twofold, so no band's spins are split.", "The remaining notes are on the crystal's structure and ground state.", "The gap in r²SCAN+rVV10 is typically 20 to 30% too narrow, by our tests.", "With spin–orbit coupling a gap in r²SCAN+rVV10 is usually too narrow, so it needn't be nearer the real one than the gap without."], "structure": {"cell": {"a": 4.564, "c": 11.18}, "sites": [["Sr", "1a", 0, 0, 0], ["Ca", "2d", "1/3", "2/3", 0.3384], ["Te", "1b", 0, 0, 0.5], ["Te", "2d", "1/3", "2/3", 0.8222]], "relaxed_in": "r²SCAN+rVV10", "starting_structure": "a calculated one from the Open Quantum Materials Database"}, "values": {"r²SCAN_gap_without_the_coupling_eV": 1.96, "r²SCAN_gap_with_the_coupling_eV": 1.69, "valence_top_at": "Γ", "conduction_bottom_at": "M", "valence_spin_splitting_meV": 0, "valence_spin_splitting_coefficient_α_eV_Å": 0, "conduction_spin_splitting_meV": 0, "conduction_spin_splitting_coefficient_α_eV_Å": 0}, "ground_state": {"method": "r²SCAN+rVV10", "program": "dft", "energy_above_hull_meV_per_atom": 6, "magnetic_order": "none"}, "notes_on_the_results": {"notes": ["Without the coupling, the valence edge at Γ has three levels within 24 meV. With it, the second pair of levels there lies 16 meV lower than the first, and the third 876 meV lower. The closest fit to one threefold level has a split-off energy of 868 meV. That doesn't count as a value, since without the coupling another level lies 900 meV lower, and the coupling here may be strong enough to mingle the two.", "Without the coupling, the conduction edge isn't a threefold level that lies clear of the other bands, so it gets no split-off energy."]}, "run_times": {"this_property": ["r²SCAN single point, 2 runs (6 atoms): 7 s (50 k-points) and 12 s (243 k-points) on 4 vCPUs (AMD EPYC).", "r²SCAN single point with band energies, 2 runs (6 atoms, 50 k-points): 10 s (bands at 20 k-points) and 15 s (bands at 52 k-points) on 4 vCPUs (AMD EPYC).", "r²SCAN+SOC single point with band energies (6 atoms, 50 k-points, with a search for the band edges over many further k-points): 6 s on 16 vCPUs (AMD EPYC).", "Together these used 4.5 vCPU-minutes."]}}